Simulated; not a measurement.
{"formula": "Tl2Ba4O6(CO3)", "space_group": "Cm", "property": "electric field gradients and quadrupole couplings", "method": {"name": "r²SCAN", "program": "dft", "known_error": "In our tests on 74 crystals, 83 quadrupole couplings of various elements lay typically 10% from the measured ones, and within 25% four times in five, though small ones can be far off."}, "notes": ["The gradients are for atoms at rest. Vzz is the tensor's principal value of largest size. A coupling is the size of eQVzz/h, for the isotope's tabulated quadrupole moment Q (Stone, IAEA, INDC(NDS)-0833, 2021). A site's number counts its element's sites in the structure's order.", "Spin–orbit coupling is left out, which can move the gradients at and beside Tl. In our tests it moved some heavy elements' by next to nothing, and Bi's in Bi₂Se₃ by over half.", "We haven't compared a gradient at Tl with measurement, so the known error doesn't cover it.", "The remaining notes are on the crystal's structure and ground state.", "The gap in r²SCAN is typically 20 to 30% too narrow, by our tests."], "caution": "Some of these results are doubtful; see the notes after them.", "structure": {"cell": {"a": 7.526, "b": 19.303, "c": 5.365, "beta": 134.35}, "sites": [["Tl", "4b", 0, 0.2482, 0], ["Ba", "4b", 0.0263, 0.1122, 0.5547], ["Ba", "4b", 0.0289, 0.3879, 0.5618], ["C", "2a", 0.5743, 0, 0.0665], ["O", "2a", 0.3421, 0, 0.7799], ["O", "2a", 0.6472, 0, 0.3669], ["O", "2a", 0.7393, 0, 0.0528], ["O", "4b", 0.0348, 0.1404, 0.069], ["O", "4b", 0.0364, 0.3548, 0.075], ["O", "4b", 0.0682, 0.2503, 0.6332]], "relaxed_in": "r²SCAN", "starting_structure": "a guess, made by putting other elements into another crystal's structure, and relaxing or resizing it with learned potentials"}, "values": {"sites": {"Tl": {"Vzz_1e21_V_per_m2": -44.7, "asymmetry": 0.44}, "Ba1": {"Vzz_1e21_V_per_m2": 6.65, "asymmetry": 0.69, "isotope": "137Ba", "quadrupole_coupling_size_MHz": 38.0, "highest_NQR_line_MHz": 20.4}, "Ba2": {"Vzz_1e21_V_per_m2": 7.31, "asymmetry": 0.65, "isotope": "137Ba", "quadrupole_coupling_size_MHz": 41.7, "highest_NQR_line_MHz": 22.3}, "C": {"Vzz_1e21_V_per_m2": 3.14, "asymmetry": 0.01}, "O1": {"Vzz_1e21_V_per_m2": 11.6, "asymmetry": 0.92, "Vzz_axis": "towards a neighbouring C", "isotope": "17O", "quadrupole_coupling_size_MHz": 7.17, "highest_NQR_line_MHz": 1.92}, "O2": {"Vzz_1e21_V_per_m2": 11.6, "asymmetry": 0.96, "Vzz_axis": "towards a neighbouring C", "isotope": "17O", "quadrupole_coupling_size_MHz": 7.17, "highest_NQR_line_MHz": 1.91}, "O3": {"Vzz_1e21_V_per_m2": -12.3, "asymmetry": 0.86, "Vzz_axis": "at 90° to its shortest bond (to C)", "isotope": "17O", "quadrupole_coupling_size_MHz": 7.64, "highest_NQR_line_MHz": 2.07}, "O4": {"Vzz_1e21_V_per_m2": 12.2, "asymmetry": 0.05, "Vzz_axis": "towards a neighbouring Tl", "isotope": "17O", "quadrupole_coupling_size_MHz": 7.58, "highest_NQR_line_MHz": 2.27}, "O5": {"Vzz_1e21_V_per_m2": 12.2, "asymmetry": 0.04, "Vzz_axis": "towards a neighbouring Tl", "isotope": "17O", "quadrupole_coupling_size_MHz": 7.53, "highest_NQR_line_MHz": 2.26}, "O6": {"Vzz_1e21_V_per_m2": -7.57, "asymmetry": 0.48, "Vzz_axis": "along b", "isotope": "17O", "quadrupole_coupling_size_MHz": 4.69, "highest_NQR_line_MHz": 1.35}}}, "ground_state": {"method": "r²SCAN", "program": "dft", "energy_above_hull_meV_per_atom": 0, "magnetic_order": "none"}, "notes_on_the_results": {"notes": ["By Löwdin's projections, O3's p orbital along the axis of Vzz holds 1.81 electrons, and the two across it 1.52 each on average; O4's p orbital along the axis of Vzz holds 1.46 electrons, and the two across it 1.74 each on average; O5's p orbital along the axis of Vzz holds 1.46 electrons, and the two across it 1.74 each on average. These counts move charge from anions to cations, so they compare only between sites with like neighbours, and to about 0.03 electron. In our tests such counts followed large changes of a gradient, but not always those of about 10%.", "Where the asymmetry is near 1, Vzz's sign and axis say little.", "The remaining notes are on the crystal's structure and ground state.", "The crystal's relaxation moved far from the starting structure."]}, "run_times": {"this_property": ["r²SCAN single point with electric field gradients (16 atoms, 147 k-points): 13 s on 16 vCPUs (Intel Xeon).", "r²SCAN single point (16 atoms, 147 k-points): 24 s on 16 vCPUs (Intel Xeon).", "Together these used 9.9 vCPU-minutes."]}}